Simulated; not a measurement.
{"formula": "MoFeNi", "space_group": "C2/m", "property": "magnetic ground state among collinear orders", "method": {"name": "r²SCAN", "program": "dft", "known_error": "On metals of V to Ni other than oxides and halides in our tests, it told rightly whether a magnet has a net moment or is an antiferromagnet in 82 of 96, made strong magnets' net moments 14% too large on average, and gave moments to 13 of 22 that have no magnetic order. Its competing phases and elements may have used any of our builds. Put on one zero, their energies agreed within 0.13 meV per atom in nine of ten, but about one magnetic run in fifty ended in another state."}, "notes": ["The moments are spins alone, and a site's is that within a sphere whose radius is about 0.4 of its atom's shortest bond.", "A label such as Mo1 counts that element's sites, in the structure's order.", "Moments that are too large can reverse the polarisation's sign, as they do in iron.", "r²SCAN puts the magnetic metals Cr, Fe and Co too low in energy beside many of their compounds, so one that has been made can seem unstable, most of all where that element is among its competing phases.", "In our tests r²SCAN made most magnetic metals' net moments too large, a few by over half. A weak moment can be several times too large, and even a large one may not be real."], "caution": "Some of these results are doubtful; see the notes after them.", "structure": {"cell": {"a": 4.502, "b": 7.755, "c": 4.538, "beta": 108.82}, "sites": [["Mo", "2a", 0, 0, 0], ["Mo", "2d", 0, 0.5, 0.5], ["Fe", "4g", 0, 0.327, 0], ["Ni", "4h", 0, 0.1693, 0.5]], "relaxed_in": "r²SCAN", "starting_structure": "a calculated one from the Alexandria database"}, "values": {"magnetic_order": "ferromagnetic", "kind_of_order_is_decided_in_this_method": true, "net_moment_μB_per_formula_unit": 2.11, "magnetisation_T": 0.66, "site_moments_μB": {"Mo1": -0.45, "Mo2": -0.2, "Fe": 2.52, "Ni": 0.09}, "spin_polarisation_at_fermi_level_percent": -25, "list_of_orders": [{"order": "parallel spins", "energy_meV_per_magnetic_atom": 0}, {"order": "spins opposed in half of the Fe–Fe pairs at 2.55 Å, none at 2.68 Å, half at 4.52 Å and none at 5.07 Å", "energy_meV_per_magnetic_atom": 32}, {"order": "spins opposed in none of the Fe–Fe pairs at 2.55 Å, none at 2.68 Å, all at 4.52 Å and none at 5.07 Å", "energy_meV_per_magnetic_atom": 32}, {"order": "spins opposed in none of the Fe–Fe pairs at 2.55 Å, all at 2.68 Å, all at 4.52 Å and all at 5.07 Å", "energy_meV_per_magnetic_atom": 53}, {"order": "spins opposed in all of the Fe–Fe pairs at 2.55 Å, none at 2.68 Å, all at 4.52 Å and none at 5.07 Å", "energy_meV_per_magnetic_atom": 107}]}, "ground_state": {"method": "r²SCAN", "program": "dft", "energy_above_hull_meV_per_atom": 188}, "notes_on_the_results": {"notes": ["By their coarse meshes of k-points, the list's energies can be several meV off.", "The polarisation is averaged over about 0.1 eV, and is negative since it favours the minority spin.", "The opposed moments on Mo are too small to count in the order's name, and over 0.5 μB they would make it ferrimagnetic.", "This is the lowest state found from 15 collinear starts. The list's distances and energies, per Fe, are from rougher runs with fewer k-points, on the structure relaxed from parallel spins. With the two compared states relaxed and with the full k-points, the best other state of short period (spins opposed in none of the pairs at 2.55 Å, none at 2.68 Å, all at 4.52 Å and none at 5.07 Å) lies 30 meV per Fe higher. An order that turns over less often, as with two layers up and two down, or unevenly, as with one spin in four, lies closer to parallel spins, at +11.6 meV per Fe with the full k-points, but isn't counted as the best other state. The list leaves out further states, from +56 up."]}}